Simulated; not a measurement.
{"property": "migration barrier of a dopant or an impurity", "host": "YOF", "host_structure": "rhombohedral", "guest": "La", "defect": "interstitial La", "charge": 3, "unpaired_electrons": 0, "choice_of_charge": "Only this charge was tried. It needn't be the stable one at a given Fermi level.", "definition": "The highest point of the lowest path that was found on which the guest can travel without end in at least one direction, counted from the defect's lowest form (a form is a relaxed local minimum), at a fixed charge and spin. As for diffusion in equilibrium, the path needn't pass through that form, though a guest that starts there has to get out of it first. The guest may take a host atom's site while that atom stays beside it (within 3.3 Å for the lowest form, unless the path has a lower one, and about 4.7 Å on the way, or 0.3 Å more in the larger cell). It leaves out the energy to form the defect, and any trapping at others.", "method": "Plane-wave PAW DFT in our DFT code, on the host's r²SCAN lattice, with the supercell fixed and all atoms free. Forms were relaxed from many starts and joined by climbing-image elastic bands, in r²SCAN at 420 eV, in 96 sites with one mean-value k-point. The search then went on from its low forms and hops in 288 sites with the Γ point. In all it took 115 relaxations and 66 bands in r²SCAN. r²SCAN's barrier is from single points on the deciding structures, at 520 eV with one mean-value k-point. HSE06's adds to each of those the change from r²SCAN to HSE06 in the 96-site cell, where both relaxed the forms and the bands. HSE06 had no search of its own. The barrier has no spin polarisation. Single points at 420 eV, with the searches' k-points, then tested the lowest form and the highest saddle against r²SCAN's triplet and, if that lay under 2.5 eV above, against a start with opposite spins. Warnings about magnetism can come from those. A charged cell has a uniform background, and no correction, which would nearly cancel in a barrier. There is no zero-point, thermal, spin–orbit or added dispersion term.", "known_errors": "Against measured barriers of interstitials, r²SCAN missed 13 in covalent semiconductors, mostly silicon, by 0.11 eV on average (at worst 0.75 too low); 5 of H, Li and He in TiO₂, SnO₂ and In₂O₃ by 0.42 eV on average (at worst 1.15 too low); and 10 loosely measured ones, most in nitrides, by 0.43 eV on average (at worst 1.15 too low). HSE06 did about as well. None was of a halogen or in HfO₂, ZrO₂ or Al₂O₃, and a measured barrier can include trapping or be along a harder direction. The search can miss a lower form or path. A second one, with other random starts and twice the effort, moved 3 of 97 barriers by over 0.1 eV. VASP, on the same structures, came within 0.02 eV of 18 r²SCAN barriers of closed-shell defects in hosts with a gap, on average, and 0.11 at worst.", "doubts": ["Some of these results are doubtful; see the notes after them."], "migration_barrier_eV": {"r2SCAN": 3.83, "HSE06": 3.98}, "r2SCAN_barrier_is_for_travel": "within the (0 0 1) plane", "directions": {"about": "These are r²SCAN's as relaxed, and those by extent count from form A. Directions and planes are in the conventional cell, and stand for their equivalents, which together may span more dimensions than one path does. All but the lowest had a lighter search, and so are upper bounds.", "r2SCAN_barriers_by_extent_of_travel_eV": {"within the (0 0 1) plane": 3.83, "in all three dimensions": 4.18}, "if_it_never_rests_on_a_host_site": {"r2SCAN_barrier_eV": 2.81, "from_a_form_whose_r2SCAN_energy_is_eV": 1.02, "which_is": "La between the sites. Nearest to the guest are 2 O at 2.29 Å and 6 F at 2.35 Å."}}, "path": {"about": "Structures and energies here are r²SCAN's as relaxed, before the final single points, and energies count from form A. A letter stands for all of a form's copies by symmetry, and a hop may be taken either way. Up to five of the lowest forms are listed, with those on the path. Other atoms than those named may lie well off their sites.", "forms": {"A": {"r2SCAN_energy_eV": 0.0, "is": "La on a site of Y, with a displaced Y atom 3.1 Å from it. Nearest to the guest are 3 O at 2.26 Å, 1 F at 2.41 Å, 1 O at 2.54 Å and 3 F at 2.64 to 2.66 Å."}, "B": {"r2SCAN_energy_eV": 0.88, "is": "La 0.3 Å from a site of Y, with a displaced Y atom 3.0 Å from it. Nearest to the guest are 1 O at 2.24 Å, 3 F at 2.38 Å, 3 O at 2.51 to 2.52 Å and 1 F at 2.58 Å."}, "C": {"r2SCAN_energy_eV": 1.02, "is": "La between the sites. Nearest to the guest are 2 O at 2.29 Å and 6 F at 2.35 Å."}, "D": {"r2SCAN_energy_eV": 1.91, "is": "La between the sites. Nearest to the guest are 6 O at 2.37 Å and 2 F at 2.47 Å."}, "E": {"r2SCAN_energy_eV": 3.78, "is": "La on a site of F, with a displaced F atom 2.3 Å from it. Nearest to the guest are 4 F at 2.26 to 2.42 Å and 3 O at 2.33 to 2.40 Å."}}, "hops": [{"hop": 1, "between": ["C", "C"], "largest_moves": "La by 3.8 Å", "r2SCAN_energies_along_it_eV": [1.02, 1.78, 3.01, 3.14, 3.83, 3.83, 3.19, 3.03, 2.8, 1.19, 1.02], "is_the_highest": true}], "a_sequence_of_hops_that_repeats": [1], "at_the_highest_saddle": "Nearest to the guest are 2 O at 2.25 to 2.38 Å, 3 F at 2.33 to 2.40 Å and 1 O at 2.64 Å.", "r2SCAN_top_of_the_lowest_path_found_that_passes_through_A_as_relaxed_eV": 4.18}, "r2SCAN_as_relaxed_by_sites_in_the_supercell_eV": {"96": 3.7, "288": 3.83, "96, for the larger cell's form and saddle": 3.7}, "structures": {"about": "The cells are the host's r²SCAN ones. The atoms are those within 4.5 Å of the guest, in Å from it, as r²SCAN relaxed them. The saddle needn't lie beside the lowest form.", "space_group": "R-3m (166)", "conventional_cell_ang": [[3.796, 0.0, 0.0], [-1.898, 3.288, 0.0], [0.0, 0.0, 18.905]], "supercell_ang": [[15.185, 0.0, 0.0], [7.593, 13.151, 0.0], [0.0, 0.0, 18.905]], "lowest_form": ["La 0.00 0.00 0.00", "O 0.18 0.11 -2.25", "O -1.82 1.26 -0.47", "O 0.18 -2.21 -0.47", "F -1.79 -1.04 1.24", "O 2.18 1.26 -0.32", "F 0.26 0.15 2.62", "F 2.15 -0.93 1.27", "F 0.27 2.32 1.27", "Y 2.14 1.23 1.90", "Y -1.78 1.23 -2.78", "Y 0.18 -2.16 -2.78", "Y -3.68 0.10 0.13", "Y -1.75 -3.24 0.13", "Y 2.10 1.21 -2.79", "Y 2.09 -3.26 0.10", "Y -1.78 3.44 0.10", "Y 2.08 3.62 -0.06", "Y 4.17 0.00 -0.06", "Y -1.77 -1.02 3.66", "O -3.62 -2.09 -0.43", "O -3.63 0.10 -2.15", "O -1.73 -3.20 -2.15", "F -1.73 -1.00 -3.75", "O 2.09 -3.21 -2.17", "O -1.74 3.41 -2.17", "F 0.17 2.31 -3.76", "F 2.09 -1.00 -3.76", "F -3.62 0.12 2.57", "F -1.71 -3.20 2.57", "F 0.19 -4.30 1.20", "F -3.62 2.32 1.20", "Y 0.00 2.40 3.80", "Y 2.08 -1.20 3.80"], "highest_saddle": ["La 0.00 0.00 0.00", "O 0.12 1.58 -1.60", "F -2.01 0.73 0.92", "F 2.05 0.52 1.01", "O -1.45 -1.18 -1.47", "F 0.19 -2.16 1.01", "O 1.76 -1.23 -1.53", "Y -2.23 1.00 -1.48", "Y 0.30 -0.44 2.86", "Y 2.43 0.93 -1.41", "O 0.00 1.69 2.44", "Y 0.16 -2.81 -1.34", "F -1.83 2.94 -0.33", "F 2.07 2.86 -0.23", "O -1.70 -1.39 2.87", "F -3.77 -0.29 -0.43", "O 2.11 -1.60 2.94", "F -1.70 -3.62 -0.22", "F 4.01 -0.27 -0.32", "O -1.87 0.83 -3.58", "Y -1.79 2.97 2.24", "F 1.99 -3.65 -0.21", "F 0.13 4.01 1.14", "O 2.11 0.83 -3.54", "Y 2.03 2.90 2.31", "F 1.99 0.79 3.69", "Y 0.13 4.10 -1.20", "O 0.12 -2.56 -3.51", "Y -3.68 -0.33 2.31", "F -3.57 -2.43 1.16"]}, "notes_on_the_results": {"doubts": ["In r²SCAN the search met a form with two or more host atoms on other elements' sites, 3.7 eV under the path's top. It doesn't follow such forms, and a path through them could be lower."]}, "warnings_in_any_run_including_those_set_aside": {"cutoff_below_recommended": "The cutoff of 420 eV is below the recommended 500 eV.", "changed_orbitals": "An atom's p, d or f electrons moved to other orbitals or atoms between two SCF runs.", "neb_end_point": "The last end point is at least 3.775 eV higher than another geometry on the same side of the energy maximum, so the barrier from this end point is underestimated."}, "run_times": ["a first look at one charge, with several r²SCAN relaxations side by side, in our DFT code (97 atoms): 213 s on 16 vCPUs (AMD EPYC).", "a stretch of the search, which is many r²SCAN relaxations and elastic bands, in our DFT code, 4 runs (97 to 289 atoms): 2,093 to 7,075 s each on 16 vCPUs (AMD EPYC).", "r²SCAN single point, in our DFT code, 2 runs (97 atoms): 25 to 29 s each on 16 vCPUs (AMD EPYC).", "r²SCAN single point, at the higher cutoff and on the finer mesh, in our DFT code, 2 runs (289 atoms): 109 to 140 s each on 16 vCPUs (AMD EPYC).", "relaxations in r²SCAN and then in HSE06, in our DFT code (97 atoms): 113 s on 16 vCPUs (AMD EPYC).", "elastic bands in r²SCAN and then in HSE06, with their ends' relaxations, in our DFT code (97 atoms): 975 s on 16 vCPUs (AMD EPYC).", "HSE06 single point, in our DFT code (97 atoms): 71 s on 16 vCPUs (AMD EPYC).", "r²SCAN single points that test a closed shell against spin-polarised states, in our DFT code, 3 runs (97 to 289 atoms): 68 to 326 s each on 16 vCPUs (AMD EPYC)."]}